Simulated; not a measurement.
{"formula": "NaTlMgF6", "space_group": "P4_2nm", "property": "Bader charges", "method": {"name": "r²SCAN, with Bader's analysis of the density", "program": "our DFT code", "known_error": "In our tests on over 100 crystals, our DFT code's and VASP's mean charges of an element differed by 0.01 e in the median, and by about 0.3 e at most, in perchlorates, where our DFT code's match a calculation with all the electrons."}, "notes": ["A Bader charge is not an oxidation state: in a salt it's usually smaller, and in an alloy it also counts how the atoms share the space.", "Our own script averages the atoms' charges, and gives any maximum of the density on a bond between two like atoms of a non-metal or metalloid to those atoms.", "The values leave out spin–orbit coupling.", "The remaining notes are on the crystal's structure and ground state.", "The gap of a halide in r²SCAN is typically 25 to 35% too narrow, by our tests."], "structure": {"cell": {"a": 4.949, "c": 9.907}, "sites": [["Na", "2a", 0, 0, 0], ["Tl", "2a", 0, 0, 0.3324], ["Mg", "2a", 0, 0, 0.6672], ["F", "4c", 0.1833, 0.1833, 0.5112], ["F", "4c", 0.1914, 0.1914, 0.8161], ["F", "4c", 0.2144, 0.2144, 0.1733]], "relaxed_in": "r²SCAN", "starting_structure": "a calculated one from the Alexandria database"}, "values": {"mean_charges_e": {"Na": 0.91, "Tl": 1.96, "Mg": 1.8, "F": -0.78}, "mean_basin_volumes_Å3": {"Na": 7.8, "Tl": 15.2, "Mg": 4.6, "F": 15.6}}, "ground_state": {"method": "r²SCAN", "program": "our DFT code", "energy_above_hull_meV_per_atom": 21, "magnetic_order": "none"}, "run_times": {"this_property": ["Our DFT code, r²SCAN single point with Bader charges (18 atoms, 192 k-points): 36 s on 4 vCPUs (Intel Xeon)."]}}